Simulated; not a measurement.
{"formula": "MgCoMn3O8", "space_group": "C2/m", "property": "a calculation that gave no result", "of": {"calculation": "magnetocrystalline anisotropy", "settings": {"functional": "r2SCAN", "self-consistent": false}}, "method": {"name": "magnetocrystalline anisotropy, for the crystal as relaxed in r²SCAN+U (U = 2.3 eV on Co and 1.7 eV on Mn)", "program": "dft"}, "notes": ["The remaining notes are on the crystal's structure and ground state.", "In our tests on oxides, the gap in r²SCAN with a U missed measured ones by 0.5 eV on average, and was about as often too wide as too narrow.", "r²SCAN+U can choose the wrong magnetic order, or give one to a crystal that really has none."], "caution": "The crystal's structure or ground state is in some doubt; see the notes after the results.", "structure": {"cell": {"a": 10.119, "b": 5.644, "c": 5.808, "beta": 122.69}, "sites": [["Mg", "2a", 0, 0, 0], ["Co", "2c", 0, 0, 0.5], ["Mn", "2d", 0, 0.5, 0.5], ["Mn", "4f", 0.25, 0.25, 0.5], ["O", "4i", 0.2274, 0, 0.6966], ["O", "4i", 0.2415, 0, 0.2753], ["O", "8j", 0.0253, 0.2467, 0.2998]], "relaxed_in": "r²SCAN+U (U = 2.3 eV on Co and 1.7 eV on Mn)", "starting_structure": "a calculated one from the Materials Project"}, "ground_state": {"method": "r²SCAN+U", "program": "dft", "energy_above_hull_meV_per_atom": 80, "magnetic_order": "ferromagnetic", "kind_of_order_is_decided_in_this_method": false}, "notes_on_the_results": {"notes": ["The anisotropy is not settled, since the spins' response to spin–orbit coupling comes out unstable. An unstable response may be the method's fault, or the calculated collinear order may be no minimum.", "The remaining notes are on the crystal's structure and ground state.", "The magnetic order is undecided, since the lowest states are too close to rank with confidence.", "The gap depends on the order: in r²SCAN+U and on the same k-points, another state, with opposed spins and no net moment, has a gap that is 0.10 eV wider."]}, "run_times": {"this_calculation": ["r²SCAN single point with force-theorem magnetic anisotropy, stopped by an error, 3 runs (13 atoms, 4×4×4 k-mesh, spin-polarised): 15 to 44 s each on 16 vCPUs (Intel Xeon), summing to 83 s."]}}